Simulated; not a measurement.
{"formula": "Mg6Rh2Pt", "space_group": "P4_2/mnm", "property": "electric field gradients and quadrupole couplings", "method": {"name": "r²SCAN", "program": "dft", "known_error": "These runs use's own PAW data, which differ from the ground state's."}, "notes": ["The gradients are for atoms at rest. Vzz is the tensor's principal value of largest size. A coupling is the size of eQVzz/h, for the isotope's tabulated quadrupole moment Q (Stone, IAEA, INDC(NDS)-0833, 2021). A site's number counts its element's sites in the structure's order.", "Spin–orbit coupling is left out, which can move the gradients at and beside Pt. In our tests it moved some heavy elements' by next to nothing, and Bi's in Bi₂Se₃ by over half.", "We haven't compared a gradient at Pt with measurement, so the known error doesn't cover it."], "caution": "Some of these results are doubtful; see the notes after them.", "structure": {"cell": {"a": 8.374, "c": 4.35}, "sites": [["Mg", "4f", 0.3727, 0.3727, 0], ["Mg", "8i", 0.0296, 0.3126, 0], ["Rh", "4g", 0.2994, 0.7006, 0], ["Pt", "2a", 0, 0, 0]], "relaxed_in": "r²SCAN", "starting_structure": "a calculated one from the Alexandria database"}, "values": {"sites": {"Mg1": {"Vzz_1e21_V_per_m2": 0.97, "asymmetry": 0.65, "isotope": "25Mg", "quadrupole_coupling_size_MHz": 4.68, "highest_NQR_line_MHz": 1.31}, "Mg2": {"Vzz_1e21_V_per_m2": -0.56, "asymmetry": 0.54, "isotope": "25Mg", "quadrupole_coupling_size_MHz": 2.7, "highest_NQR_line_MHz": 0.771}, "Rh": {"Vzz_1e21_V_per_m2": -1.68, "asymmetry": 0.85}, "Pt": {"Vzz_1e21_V_per_m2": 6.53, "asymmetry": 0.34, "Vzz_axis": "at right angles to c"}}}, "ground_state": {"method": "r²SCAN", "program": "dft", "energy_above_hull_meV_per_atom": 62, "magnetic_order": "none"}, "notes_on_the_results": {"notes": ["By Löwdin's projections in the DFT code, Pt's d orbitals hold 9.50 electrons, and dxy + dx²−y² − (dxz + dyz)/2 − dz² is −0.02, with z along the axis of Vzz. These counts move charge from anions to cations, so they compare only between sites with like neighbours, and to about 0.03 electron. A positive imbalance makes Vzz more positive, but uneven p orbitals, which aren't counted, often outweigh it.", "The gradient at Pt is what is left of large parts that cancel.", "At Mg1, Mg2 and Rh, a coarser mesh of k-points may change the gradient by up to a quarter, or by 0.04 × 10²¹ V/m² where it is small.", "Where the asymmetry is near 1, Vzz's sign and axis say little."]}, "run_times": {"this_property": ["r²SCAN single point with electric field gradients (18 atoms, 648 k-points): 2.0 min on 4 vCPUs (Intel Xeon).", "r²SCAN single point with electric field gradients on a coarser k-mesh as a check (18 atoms, 300 k-points): 99 s on 4 vCPUs (Intel Xeon).", "r²SCAN single point (18 atoms, 300 k-points): 22 s on 16 vCPUs (Intel Xeon).", "Together these used 20 vCPU-minutes."]}}